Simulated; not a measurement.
{"material": "amorphous SiO₂/largely crystalline HfO₂ with an oxide layer of 50% Nd and 50% U, at 3.6×10¹⁴ cations/cm²", "family": "thinner and thicker dipole layers between amorphous silica and largely crystalline hafnia", "design": {"dopant": "U", "codopant": "Nd", "share": 50, "cations": 4}, "added_cations_1e14_per_cm2": {"Nd": 1.81, "U": 1.81}, "method": "Learned potentials made this structure. NEP89 quenched the two films, and PET-MAD relaxed them, and then, with every mass set to 25 u, melted the middle of the stack at 5000 K, held it at 3200 K for 4.5 ps, cooled it to 1400 K in 9 ps and then to 100 K, and relaxed it. r²SCAN in our DFT code at 500 eV (PAW, Γ point, dipole correction) then relaxed it for up to 12 steps, towards 0.12 eV/Å. Atoms tagged 0 stayed where the potentials put them, and those tagged 2 moved as one body. The undoped stacks' and crystalline oxides' values were calculated beforehand in our DFT code, with the same PAW files. A threshold shift is the vacuum step of a blank, which is the same stack with a layer of HfO₂, less this stack's. The learned potential is poor for open 4f shells, so it melted La in place of Nd, and only the DFT relaxation tells the two apart. There Nd is trivalent, with its 4f electrons held in the core, so their levels are left out of the gap. The blank's layer has as many cations as this one. What HSE06 adds to the blank is taken from a blank with eight. No cell was tested for whether bonds still join the silica to the hafnia.", "check_against_measurements": "At this dose the method failed its check. With La, Al and Y, mean shifts from the blank were 0.165 V off, where predicting no shift gives 0.166, though the three came out in the measured order. From the stack with no layer, which wasn't the check's zero, they were 0.05 V off. The measured values were interpolated or scaled from other doses, and the other elements and quantities are unchecked at this one. No measured shift was compared for Nd. No measured shift was compared for U.", "limits": "There is no silicon channel, gate metal or fixed charge, and the layer was put at the interface by hand. The potentials have no explicit long-range electrostatics. PET-MAD's energies favour large dipoles more than r²SCAN's do, so it probably exaggerates differences between layers. The slab's free faces can set its gap. The melt's height is fixed by an assumed volume for each oxide, which the added thickness mostly repeats.", "note": "This is one small glass. Its step scatters from glass to glass by 0.6 to 1.2 V, depending on the layer, so only the mean of many is a prediction. A state's shares are as our DFT code divides it among the atoms, and another division would give other shares.", "caution": "Some of these results are doubtful; see the notes after them.", "zero_of_the_shifts": "The blank only adds HfO₂ to HfO₂, which should shift nothing, yet its vacuum step lies 0.21 ± 0.05 V from that of the stack with no layer, for an unknown cause. So the zero of these shifts is unsure by about that much, and those from the blank were mostly more negative than the measured ones.", "threshold_shift_of_all_cells_V": {"mean": -0.228, "standard_error": 0.063, "cells": 125, "mean_from_the_stack_with_no_layer": -0.016}, "r2SCAN": {"vacuum_step_hafnia_less_silica_eV": 1.316, "slab_gap_eV": 0.443, "highest_filled_state_shares": {"O": 0.96, "Si": 0.0, "Hf": 0.04, "U": 0.0, "Nd": 0.0}, "lowest_empty_state_shares": {"O": 0.11, "Si": 0.0, "Hf": 0.0, "U": 0.89, "Nd": 0.0}, "threshold_shift_V": -1.641, "largest_force_left_eV_per_angstrom": 0.444, "dopants": {"Nd": {"effective_coordination_number": 5.21, "oxygen_bond_angstrom": 2.361, "share_of_its_oxygens_on_Si": 0.58, "share_of_its_oxygens_on_Hf": 0.5}, "U": {"effective_coordination_number": 4.23, "oxygen_bond_angstrom": 2.021, "share_of_its_oxygens_on_Si": 0.22, "share_of_its_oxygens_on_Hf": 0.78}}, "Si_O_Si_bridges": 40, "oxygens_on_one_Si": 15, "O_O_bonds": 0}, "structure_from_the_learned_potentials": {"cell_angstrom": [10.5, 10.5, 29.0], "elements": "O Si O O O O Si O O O Si O O O Si O O Si O Si O Si O O O Si O Si Si O Si Si O O O O Si O O O O O Si O O O O O Si Si Si Si O O O O O O O O Si O O Si Si Si O O Si O Si O Hf O O O Hf Hf Hf O O O Hf Hf O O O Hf Hf O O Hf O O O O Hf O O Hf Hf Hf O O O O O O Hf O Hf O O O O O Hf O Hf Hf O Hf O Hf O O O O O O Hf O Hf O O O O O Hf Hf O O O O U O Nd O O U O O O O Nd O O", "tags": "1010111101100101101110101000101111011100001000010010101001000001011011002222222111221221121211111221122211222111212121212121212122112212121112111111111111111", "positions_angstrom": [[7.353, 3.319, 13.515], [9.276, 6.598, 9.214], [1.316, 1.359, 13.487], [2.996, 5.014, 5.497], [8.41, 2.813, 11.057], [9.849, 0.218, 12.244], [8.744, 4.078, 16.29], [8.222, 8.643, 12.247], [1.563, 6.036, 7.228], [8.898, 6.401, 10.823], [0.828, 0.779, 12.063], [9.256, 2.443, 7.781], [2.486, 1.594, 9.221], [1.796, 0.698, 18.238], [8.118, 1.306, 7.67], [1.639, 10.112, 11.262], [3.529, 5.885, 12.14], [5.619, 5.34, 8.768], [3.71, 1.066, 11.411], [3.242, 10.098, 10.925], [10.03, 3.949, 12.785], [3.418, 9.474, 7.751], [5.841, 2.3, 10.909], [8.483, 7.932, 8.695], [3.824, 9.016, 11.998], [4.455, 5.193, 6.2], [5.246, 6.572, 5.837], [1.819, 4.564, 6.564], [7.324, 6.394, 14.888], [4.248, 5.209, 7.858], [4.839, 1.968, 12.147], [1.705, 2.797, 9.99], [9.765, 3.977, 17.555], [9.438, 3.07, 15.234], [0.328, 7.123, 9.16], [7.536, 6.327, 13.259], [8.385, 10.198, 12.701], [2.685, 4.036, 10.466], [0.644, 3.569, 9.068], [4.739, 2.2, 7.914], [10.146, 8.079, 6.786], [4.772, 8.794, 7.175], [8.662, 7.115, 12.364], [6.522, 4.073, 8.249], [7.016, 1.912, 6.636], [3.622, 9.763, 9.354], [6.17, 6.789, 8.296], [7.408, 0.426, 11.625], [5.922, 2.996, 7.158], [5.887, 7.631, 6.922], [7.282, 1.682, 10.643], [8.675, 8.676, 7.27], [8.118, 0.046, 14.24], [8.685, 10.321, 7.319], [0.848, 2.118, 11.136], [0.257, 4.085, 6.461], [2.465, 3.141, 7.085], [8.529, 5.598, 15.658], [2.119, 8.528, 7.604], [7.323, 1.287, 9.085], [10.026, 3.853, 7.915], [3.101, 0.407, 7.018], [5.366, 3.873, 5.898], [3.482, 8.55, 13.532], [0.922, 7.451, 7.667], [8.556, 3.412, 12.558], [1.422, 2.082, 16.082], [9.201, 5.213, 8.315], [4.009, 4.634, 11.264], [5.215, 5.135, 10.303], [3.167, 1.871, 7.766], [7.318, 8.254, 6.432], [9.885, 2.334, 21.974], [8.53, 9.338, 23.434], [3.279, 5.834, 23.444], [8.529, 5.833, 23.436], [9.897, 5.832, 21.967], [7.228, 4.081, 23.073], [9.897, 9.335, 21.965], [0.686, 5.614, 16.037], [1.883, 4.602, 13.858], [4.268, 1.296, 17.004], [1.983, 7.583, 23.074], [7.234, 7.584, 23.065], [4.64, 5.857, 19.831], [8.471, 0.598, 21.484], [6.08, 2.336, 23.502], [0.361, 2.058, 18.01], [8.813, 7.536, 19.245], [3.221, 4.076, 21.493], [9.508, 8.358, 15.343], [1.975, 0.586, 23.081], [9.626, 9.339, 19.907], [7.048, 7.87, 15.501], [1.254, 9.325, 15.92], [1.586, 3.652, 18.678], [6.133, 5.364, 17.579], [0.827, 2.334, 23.503], [5.75, 4.081, 21.689], [2.585, 0.341, 16.473], [0.53, 5.467, 18.298], [4.645, 5.834, 21.971], [0.501, 4.081, 21.691], [6.089, 5.839, 23.494], [6.23, 10.157, 16.161], [10.301, 7.32, 17.752], [3.234, 7.586, 21.49], [5.749, 0.588, 21.689], [4.633, 2.335, 21.98], [9.764, 1.924, 19.657], [4.655, 0.644, 18.905], [9.241, 0.714, 17.308], [6.09, 9.332, 23.495], [4.605, 4.191, 17.78], [5.76, 7.585, 21.677], [3.614, 9.663, 14.751], [7.228, 0.587, 23.072], [4.272, 2.38, 19.816], [4.644, 9.336, 21.973], [8.22, 9.654, 16.179], [3.271, 2.337, 23.462], [3.431, 4.178, 19.343], [8.472, 4.075, 21.485], [8.472, 0.37, 19.257], [0.838, 5.837, 23.498], [4.545, 9.318, 19.85], [3.279, 9.337, 23.445], [3.061, 6.565, 15.832], [0.501, 0.588, 21.69], [3.22, 0.598, 21.494], [3.849, 7.578, 19.074], [4.132, 3.642, 15.076], [1.976, 4.081, 23.08], [8.522, 2.336, 23.453], [9.973, 5.911, 19.862], [0.512, 7.584, 21.681], [10.066, 6.945, 13.108], [8.485, 7.586, 21.48], [5.041, 8.584, 15.99], [0.768, 3.019, 14.444], [7.943, 9.018, 18.078], [0.837, 9.331, 23.496], [2.089, 7.695, 13.596], [5.971, 5.602, 15.399], [3.858, 5.396, 14.512], [4.328, 3.522, 12.388], [6.055, 1.989, 15.457], [5.143, 7.187, 17.532], [3.665, 9.224, 17.443], [0.764, 7.495, 15.681], [4.695, 7.567, 14.08], [7.258, 3.695, 16.809], [2.344, 6.241, 18.736], [6.565, 0.849, 18.913], [1.16, 5.929, 12.035], [5.274, 1.318, 13.501], [7.461, 6.17, 18.73]]}, "structure_after_r2SCAN": {"cell_angstrom": [10.5, 10.5, 29.0], "elements": "O Si O O O O Si O O O Si O O O Si O O Si O Si O Si O O O Si O Si Si O Si Si O O O O Si O O O O O Si O O O O O Si Si Si Si O O O O O O O O Si O O Si Si Si O O Si O Si O Hf O O O Hf Hf Hf O O O Hf Hf O O O Hf Hf O O Hf O O O O Hf O O Hf Hf Hf O O O O O O Hf O Hf O O O O O Hf O Hf Hf O Hf O Hf O O O O O O Hf O Hf O O O O O Hf Hf O O O O U O Nd O O U O O O O Nd O O", "tags": "1010111101100101101110101000101111011100001000010010101001000001011011002222222111221221121211111221122211222111212121212121212122112212121112111111111111111", "positions_angstrom": [[7.318, 3.388, 13.386], [9.276, 6.598, 9.214], [1.313, 1.347, 13.386], [2.996, 5.014, 5.497], [8.484, 2.641, 11.082], [9.832, 0.117, 12.144], [8.676, 3.737, 16.07], [8.302, 8.479, 12.076], [1.563, 6.036, 7.228], [8.936, 6.279, 10.779], [0.793, 0.73, 12.008], [9.256, 2.443, 7.781], [2.486, 1.594, 9.221], [1.446, 0.084, 18.012], [8.118, 1.306, 7.67], [1.648, 10.092, 11.208], [3.476, 5.866, 11.953], [5.619, 5.34, 8.768], [3.754, 1.018, 11.448], [3.254, 10.069, 10.933], [10.085, 3.906, 12.712], [3.418, 9.474, 7.751], [5.877, 2.242, 10.962], [8.483, 7.932, 8.695], [3.81, 8.902, 11.92], [4.455, 5.193, 6.2], [5.246, 6.572, 5.837], [1.819, 4.564, 6.564], [7.22, 6.067, 14.75], [4.248, 5.209, 7.858], [4.876, 1.929, 12.208], [1.674, 2.753, 9.982], [9.664, 3.54, 17.358], [9.414, 2.773, 14.988], [0.328, 7.123, 9.16], [7.458, 6.196, 13.125], [8.385, 10.027, 12.578], [2.688, 3.97, 10.422], [0.644, 3.569, 9.068], [4.739, 2.2, 7.914], [10.146, 8.079, 6.786], [4.772, 8.794, 7.175], [8.645, 6.949, 12.322], [6.522, 4.073, 8.249], [7.016, 1.912, 6.636], [3.622, 9.763, 9.354], [6.17, 6.789, 8.296], [7.363, 0.251, 11.542], [5.922, 2.996, 7.158], [5.887, 7.631, 6.922], [7.299, 1.592, 10.669], [8.675, 8.676, 7.27], [8.106, -0.261, 14.124], [8.685, 10.321, 7.319], [0.768, 2.048, 11.05], [0.257, 4.085, 6.461], [2.465, 3.141, 7.085], [8.491, 5.3, 15.466], [2.119, 8.528, 7.604], [7.323, 1.287, 9.085], [10.026, 3.853, 7.915], [3.101, 0.407, 7.018], [5.366, 3.873, 5.898], [3.385, 8.312, 13.387], [0.922, 7.451, 7.667], [8.608, 3.339, 12.555], [1.372, 1.676, 15.938], [9.201, 5.213, 8.315], [4.012, 4.585, 11.189], [5.255, 5.083, 10.29], [3.167, 1.871, 7.766], [7.318, 8.254, 6.432], [10.05, 1.791, 21.662], [8.696, 8.795, 23.123], [3.445, 5.291, 23.133], [8.695, 5.29, 23.124], [10.063, 5.29, 21.656], [7.394, 3.538, 22.762], [10.063, 8.792, 21.654], [0.693, 4.883, 15.776], [1.906, 4.526, 13.554], [4.013, 0.826, 16.98], [2.148, 7.04, 22.763], [7.4, 7.041, 22.754], [4.81, 5.286, 19.406], [8.637, 0.055, 21.173], [6.246, 1.793, 23.191], [0.227, 1.614, 17.768], [8.925, 7.07, 18.978], [3.387, 3.533, 21.182], [9.43, 8.056, 15.22], [2.141, 0.043, 22.77], [9.75, 8.848, 19.589], [6.931, 7.539, 15.374], [1.305, 8.62, 15.848], [1.602, 3.107, 18.419], [6.035, 4.994, 17.543], [0.993, 1.791, 23.192], [5.916, 3.538, 21.378], [2.378, -0.144, 16.348], [0.622, 4.904, 18.005], [4.811, 5.291, 21.66], [0.667, 3.538, 21.38], [6.255, 5.296, 23.182], [6.099, 9.89, 16.025], [10.356, 6.767, 17.37], [3.399, 7.043, 21.178], [5.915, 0.045, 21.378], [4.799, 1.792, 21.669], [9.748, 1.461, 19.452], [4.691, 0.072, 18.767], [9.124, 0.356, 17.077], [6.256, 8.79, 23.184], [4.642, 3.556, 17.442], [5.926, 7.043, 21.366], [3.511, 9.384, 14.631], [7.394, 0.044, 22.761], [4.372, 1.871, 19.553], [4.81, 8.793, 21.662], [8.079, 9.387, 16.012], [3.437, 1.794, 23.151], [3.471, 3.598, 19.045], [8.638, 3.532, 21.174], [8.481, -0.127, 19.066], [1.004, 5.294, 23.187], [4.774, 8.713, 19.588], [3.444, 8.794, 23.134], [2.855, 6.228, 15.598], [0.667, 0.045, 21.379], [3.386, 0.055, 21.183], [3.825, 7.088, 18.871], [3.718, 3.404, 14.992], [2.142, 3.538, 22.769], [8.687, 1.793, 23.142], [10.092, 5.449, 19.541], [0.678, 7.042, 21.37], [10.026, 6.7, 13.095], [8.65, 7.043, 21.169], [4.964, 8.286, 15.855], [0.838, 2.976, 14.49], [7.954, 8.584, 17.879], [1.003, 8.788, 23.185], [1.976, 7.497, 13.348], [5.87, 5.225, 15.191], [3.794, 5.141, 14.297], [4.357, 3.526, 12.366], [5.616, 1.851, 15.74], [5.065, 6.755, 17.27], [3.619, 8.805, 17.353], [0.515, 6.946, 15.356], [4.58, 7.293, 13.937], [7.195, 3.373, 16.6], [2.414, 5.649, 18.549], [6.578, 0.403, 18.617], [1.121, 5.769, 11.852], [5.255, 1.343, 13.597], [7.529, 5.77, 18.459]]}, "notes_on_the_results": {"known_limit": "Where our DFT code holds a lanthanide's 4f shell in the core, it uses pslibrary's PAW files with an added f projector. That projector was set by agreement with VASP, so a repeat in VASP isn't wholly independent. "}, "run_times": ["melt and quench of 2 cells with the learned potential PET-MAD, 64 runs (157 atoms): 1,991 to 5,179 s each on 4 vCPUs (AMD EPYC, Intel Xeon).", "r²SCAN relaxation in our DFT code, 126 runs (157 atoms): 367 to 2,082 s each on 16 vCPUs (AMD EPYC, Intel Xeon).", "HSE06 single point in our DFT code, 4 runs (157 atoms): 545 to 947 s each on 16 vCPUs (AMD EPYC)."]}